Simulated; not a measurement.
{"formula": "LaAu5S4", "space_group": "P-1", "property": "dielectric response", "method": {"name": "r²SCAN perturbation theory, at 0 K", "program": "dft", "known_error": "In our tests against measurements, in r²SCAN, electronic permittivities over 5, in transition metals' compounds, were typically 16% too high (12 crystals), and static ones under 20 in those compounds were 13% off (10, mostly measured at room temperature)."}, "notes": ["In our tests on crystals that have gaps under 1.5 eV and no Pb or Bi, the electronic permittivity was up to 40% off.", "The indices and the reflectance, at normal incidence, hold well below the gap and above the vibrations, and the polarisability is by Clausius and Mossotti's relation. A single permittivity is a mean over directions, and the single index and the reflectance follow from the mean electronic permittivity. The principal indices are listed lowest first, and the birefringence is their spread.", "Tensors have x along a and y in the plane of a and b, and a Born tensor is that of the atom at its site's listed position, with a row for each direction of the field. An element's sites are numbered in the structure's order.", "The listed frequencies are harmonic, at Γ and transverse, with each degenerate set given once. Stability away from Γ wasn't calculated.", "The values leave out spin–orbit coupling.", "The remaining notes are on the crystal's structure and ground state.", "The gap in r²SCAN is typically 20 to 30% too narrow, by our tests.", "With spin–orbit coupling a gap in r²SCAN is usually too narrow, so it needn't be nearer the real one than the gap without."], "caution": "Some of these results are doubtful; see the notes after them.", "values": {"static_permittivity": 18.5, "electronic_permittivity": 8.88, "ionic_permittivity": 9.66, "refractive_index": 2.98, "principal_refractive_indices": [2.87, 2.969, 3.094], "birefringence": 0.224, "reflectance_below_the_gap": 0.247, "electronic_polarisability_Å3_per_formula_unit": 40.6, "static_permittivity_tensor": [[16.5, 0.1, -3.6], [0.1, 16.5, 1.7], [-3.6, 1.7, 22.6]], "electronic_permittivity_tensor": [[8.94, 0.11, -0.34], [0.11, 8.86, -0.56], [-0.34, -0.56, 8.83]], "born_charges_e": [{"site": "La", "mean": 5.27, "tensor": [[5.25, 0.47, 0.33], [0.34, 5.02, -0.14], [0.76, -0.36, 5.54]]}, {"site": "Au1", "mean": 0.46, "tensor": [[0.68, 0.67, -0.37], [0.54, 0.59, -0.59], [-0.48, -0.56, 0.12]]}, {"site": "Au2", "mean": 0.27, "tensor": [[0.56, -0.35, 0.09], [-0.41, 0.31, -0.03], [0.14, -0.04, -0.05]]}, {"site": "Au3", "mean": 0.6, "tensor": [[0.69, 0.1, 0.19], [0.17, 0.33, 0.14], [0.01, 0.03, 0.79]]}, {"site": "S1", "mean": -1.58, "tensor": [[-1.6, -0.42, -0.28], [-0.52, -1.51, -0.32], [0.04, -0.35, -1.63]]}, {"site": "S2", "mean": -2.16, "tensor": [[-2.62, 0.1, 0.03], [0.32, -1.94, 0.58], [-0.33, 0.83, -1.94]]}], "infrared_active_frequencies_cm-1": [32, 40, 58, 59, 65, 73, 85, 103, 107, 161, 254, 300, 312, 331, 353], "permittivity_that_each_adds": [2.78, 1.52, 0.07, 0.15, 0.67, 0.37, 0.4, 1.14, 0.23, 1.41, 0.31, 0.23, 0.0, 0.38, 0.01], "other_optical_frequencies_cm-1": [36, 43, 50, 55, 62, 77, 174, 247, 289, 316, 349, 358], "highest_polar_longitudinal_frequency_cm-1": 355}, "structure": {"cell": {"a": 4.51, "b": 7.112, "c": 7.604, "alpha": 74.98, "beta": 88.55, "gamma": 86.12}, "sites": [["La", "1a", 0, 0, 0], ["Au", "1b", 0, 0, 0.5], ["Au", "2i", 0.1697, 0.5159, 0.7952], ["Au", "2i", 0.4412, 0.2674, 0.5114], ["S", "2i", 0.1875, 0.2289, 0.2496], ["S", "2i", 0.4939, 0.2425, 0.8207]], "relaxed_in": "r²SCAN", "starting_structure": "a calculated one from the Alexandria database"}, "ground_state": {"method": "r²SCAN", "program": "dft", "energy_above_hull_meV_per_atom": 89, "magnetic_order": "none"}, "notes_on_the_results": {"notes": ["The k-mesh may be coarse for the vibrations. It wasn't refined further, since a small error in their forces would change the static permittivity by under 4%.", "The least direct gap is only 1.36 eV in r²SCAN, whose gaps are usually too narrow, so the electronic permittivity and the figures that grow with it may be too large. In our tests r²SCAN's ε∞ was 7% above measurement in GaAs, but 29% in Cu₂O, whose band edge has d states.", "Of the 9.66 that the ions add to the mean permittivity, 2.78 comes from the vibration at 32 cm⁻¹ (kinetic energy 58% La, 31% Au and 11% S), 1.52 from that at 40 cm⁻¹ (84% Au and 13% La) and 1.41 from that at 161 cm⁻¹ (81% S and 16% La). The polar vibrations' mean frequency, weighted by what each adds and taken over inverse squares, is 48 cm⁻¹.", "The lowest optical vibration's kinetic energy is 58% La, 31% Au and 11% S, and the highest one's 98% S.", "The structure's symmetry forbids piezoelectricity."]}, "run_times": {"this_property": ["r²SCAN DFPT Γ-point phonons, permittivity and Born charges with their ground state (10 atoms, 96 k-points, further k-points of its own for the field's response): 2.7 min on 16 vCPUs (Intel Xeon)."]}}